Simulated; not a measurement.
{"formula": "Pb2(VO)3(SeO3)5", "space_group": "Pnma", "property": "the gap and the moments in a hybrid functional", "method": {"name": "a hybrid functional, starting from the crystal as relaxed in r²SCAN+U (U = 1 eV on V)", "program": "dft", "settings": {"hybrid": "PBE0"}, "run_in": "PBE0", "as_run": ["The DFT code calculated the crystal as relaxed in r²SCAN+U, with no atom moved and in its magnetic order, in PBE0, which has 25% exact exchange at every range, with the rest of exchange and correlation from PBE."], "in_general": "Bands and any moments are made self-consistent in the hybrid from the ground state's magnetic order, with atoms held and without spin–orbit coupling. The less a crystal screens, the more exact exchange it needs. In our tests against 125 nonmagnetic solids' measured gaps, HSE06 was mostly nearer where PBE0 gave under 5 eV, which averaged 0.5 too wide. PBE0 was nearer above. Beyond 6.5 eV both fell short. The DFT code gives the levels and the moments, and our own scripts find the band edges among them.", "caveats": ["Spin–orbit coupling, which is left out, may narrow this gap. In our tests on 186 insulators with lead, pooled over methods from PBE and r²SCAN to hybrids and G₀W₀, it took 0.3 eV off the gap in the median, and up to 1.4."]}, "notes": ["The DFT code calculated the crystal as relaxed in r²SCAN+U, with no atom moved and in its magnetic order, in PBE0, which has 25% exact exchange at every range, with the rest of exchange and correlation from PBE."], "values": {"band_gap_by_PBE0_in_eV": 4.67}, "structure": {"cell": {"a": 17.003, "b": 10.741, "c": 9.064}, "sites": [["Pb", "4c", 0.1908, 0.25, 0.1215], ["Pb", "4c", 0.2824, 0.25, 0.6416], ["V", "4c", 0.4776, 0.25, 0.5206], ["V", "8d", 0.1575, 0.5068, 0.4697], ["Se", "4c", 0.0616, 0.25, 0.601], ["Se", "8d", 0.0462, 0.0195, 0.1831], ["Se", "8d", 0.1862, 0.5205, 0.824], ["O", "4c", 0.04, 0.25, 0.7796], ["O", "4c", 0.4292, 0.25, 0.3681], ["O", "8d", 0.0573, 0.1159, 0.0324], ["O", "8d", 0.085, 0.6012, 0.4588], ["O", "8d", 0.0901, 0.6127, 0.1169], ["O", "8d", 0.1211, 0.0855, 0.2825], ["O", "8d", 0.1298, 0.1299, 0.603], ["O", "8d", 0.215, 0.5656, 0.649], ["O", "8d", 0.2423, 0.6227, 0.919], ["O", "8d", 0.2492, 0.6014, 0.3612]], "relaxed_in": "r²SCAN+U (U = 1 eV on V)", "starting_structure": "a measured one from the Crystallography Open Database"}, "notes_on_the_results": {"notes": ["Band gap (PBE0): 4.67 eV, direct, at Γ. Spin–orbit coupling, which is left out, may narrow this gap. In our tests on 186 insulators with lead, pooled over methods from PBE and r²SCAN to hybrids and G₀W₀, it took 0.3 eV off the gap in the median, and up to 1.4. r²SCAN+U's own gap is 2.36 eV, and direct.", "Moments in PBE0: V1 0.72 (0.72 before), V2 0.71 (0.71 before) μB, with a net moment of 0.00 μB per formula unit."]}, "run_times": {"this_calculation": ["PBE0 single point with band energies (112 atoms, 4 k-points, bands at 1 k-point, spin-polarised): 8.2 min on 32 vCPUs (AMD EPYC)."]}}